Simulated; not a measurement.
{"material": "amorphous SiO₂/largely crystalline HfO₂ with an oxide layer of 75% Ca and 25% Na", "family": "dipole layers between amorphous silica and largely crystalline hafnia", "design": {"dopant": "Ca", "codopant": "Na", "share": 25}, "added_cations_1e14_per_cm2": {"Ca": 5.44, "Na": 1.81}, "method": "Learned potentials made this structure. NEP89 quenched the two films, and PET-MAD relaxed them, and then, with every mass set to 25 u, melted the middle of the stack at 5000 K, held it at 3200 K for 4.5 ps, cooled it to 1400 K in 9 ps and then to 100 K, and relaxed it. r²SCAN at 500 eV (PAW, Γ point, dipole correction) then relaxed it for up to 12 steps, towards 0.12 eV/Å. Atoms tagged 0 stayed where the potentials put them, and those tagged 2 moved as one body. The undoped stacks' and crystalline oxides' values were calculated beforehand in the DFT code, with the same PAW files. A threshold shift is the vacuum step of a blank, which is the same stack with a layer of HfO₂, less this stack's.", "check_against_measurements": "This method missed its check: for six elements, differences between mean shifts were 0.32 V off, where 0.25 was allowed and predicting no change gives 0.44. That supports a large change's direction, and not its size. The other quantities are unchecked. No measured shift was compared for Ca. No measured shift was compared for Na.", "limits": "There is no silicon channel, gate metal or fixed charge, and the layer was put at the interface by hand. The potentials have no explicit long-range electrostatics. PET-MAD's energies favour large dipoles more than r²SCAN's do, so it probably exaggerates differences between layers. The slab's free faces can set its gap. The melt's height is fixed by an assumed volume for each oxide, which the added thickness mostly repeats.", "note": "This is one small glass. Its step scatters from glass to glass by 0.6 to 1.2 V, depending on the layer, so only the mean of many is a prediction. A state's shares are as the DFT code divides it among the atoms, and another division would give other shares.", "zero_of_the_shifts": "The blank only adds HfO₂ to HfO₂, which should shift nothing, yet its vacuum step lies 0.26 ± 0.05 V from that of the stack with no layer, for an unknown cause. So the zero of these shifts is unsure by about that much, and those from the blank were mostly more negative than the measured ones.", "threshold_shift_of_all_cells_V": {"mean": -1.138, "standard_error": 0.086, "cells": 128, "mean_from_the_stack_with_no_layer": -0.874}, "r2SCAN": {"vacuum_step_hafnia_less_silica_eV": -0.275, "slab_gap_eV": 3.973, "highest_filled_state_shares": {"O": 0.94, "Si": 0.04, "Hf": 0.0, "Na": 0.01, "Ca": 0.01}, "lowest_empty_state_shares": {"O": 0.6, "Si": 0.33, "Hf": 0.0, "Na": 0.02, "Ca": 0.04}, "threshold_shift_V": -0.691, "largest_force_left_eV_per_angstrom": 0.213, "dopants": {"Ca": {"effective_coordination_number": 4.29, "oxygen_bond_angstrom": 2.342, "share_of_its_oxygens_on_Si": 0.69, "share_of_its_oxygens_on_Hf": 0.54}, "Na": {"effective_coordination_number": 3.53, "oxygen_bond_angstrom": 2.338, "share_of_its_oxygens_on_Si": 0.89, "share_of_its_oxygens_on_Hf": 0.33}}, "Si_O_Si_bridges": 40, "oxygens_on_one_Si": 16, "O_O_bonds": 0}, "HSE06_on_that_structure": {"vacuum_step_hafnia_less_silica_eV": -0.353, "slab_gap_eV": 4.978}, "structure_from_the_learned_potentials": {"cell_angstrom": [10.5, 10.5, 28.0], "elements": "O Si Si Si O O O Si O O O O O O O Si O O Si Si O O Si O O Si O O Si O Si O Si O Si O O O Si O O O O O Si Si O O O Si O O O O Si O O Si O O O O O Si O Si O Si Si Si O O O O Hf O O O Hf Hf O Hf O Hf Hf O O Hf O O O O Hf O O O O Hf Hf O O O Hf O O Hf O O O O Hf O Hf Hf O O Hf Hf Hf O O O O O O O O O Hf O O Hf Hf Hf Hf O O O O Hf O O O O O Na Ca O Na Ca O O O Ca Ca Ca O O Ca", "tags": "000101011001010100111011011100010111100000010000100101010111101011000101121212111112222212121112122222221121222112121211212212111121221211222111111111111111111", "positions_angstrom": [[7.743, 0.365, 5.36], [9.655, 6.299, 7.979], [7.18, 1.645, 6.235], [8.762, 6.236, 10.834], [1.966, 5.513, 5.562], [2.658, 3.618, 9.558], [10.245, 7.582, 7.194], [2.043, 9.645, 10.187], [1.362, 0.554, 10.806], [6.762, 8.245, 5.166], [7.498, 1.3, 7.813], [2.106, 0.111, 13.29], [8.402, 5.485, 7.328], [6.053, 9.264, 11.761], [0.429, 5.288, 7.901], [1.341, 9.628, 14.378], [3.124, 0.401, 6.587], [3.268, 7.054, 7.325], [10.246, 8.427, 11.944], [3.465, 3.423, 11.063], [5.905, 5.42, 11.819], [9.973, 4.476, 5.609], [4.585, 6.013, 11.198], [8.589, 4.679, 10.85], [5.882, 6.712, 7.153], [8.439, 5.595, 15.448], [7.487, 7.312, 10.807], [7.43, 9.992, 9.825], [1.796, 0.036, 7.457], [5.55, 1.588, 6.036], [4.544, 6.226, 7.911], [0.148, 8.871, 13.454], [3.195, 3.532, 8.003], [9.455, 6.773, 9.458], [3.33, 2.663, 15.485], [2.101, 8.375, 15.03], [9.826, 6.846, 11.979], [1.057, 1.199, 8.351], [6.973, 10.341, 8.362], [4.412, 6.795, 5.026], [4.245, 4.676, 7.529], [9.366, 8.758, 5.174], [4.045, 2.17, 8.112], [3.329, 4.992, 11.557], [7.913, 9.271, 5.755], [8.308, 4.665, 5.931], [7.144, 5.593, 5.128], [2.264, 9.379, 8.502], [2.018, 3.629, 15.33], [2.872, 6.86, 5.747], [5.365, 10.351, 8.004], [4.678, 6.281, 9.54], [7.734, 9.245, 7.404], [3.491, 9.576, 10.955], [6.051, 6.814, 5.541], [4.944, 2.9, 11.118], [7.751, 3.126, 5.905], [7.435, 8.906, 11.032], [0.942, 8.593, 10.845], [0.508, 0.1, 15.404], [7.24, 4.453, 15.389], [1.903, 3.441, 6.991], [8.613, 5.642, 17.147], [0.908, 4.65, 6.468], [2.399, 2.555, 11.938], [4.488, 8.925, 12.107], [0.64, 10.018, 6.486], [0.274, 8.526, 5.994], [4.538, 0.976, 7.154], [1.466, 1.256, 12.325], [1.712, 7.989, 5.356], [8.843, 9.275, 11.786], [0.66, 9.118, 17.453], [2.169, 5.774, 21.152], [9.976, 2.285, 18.802], [10.142, 2.278, 20.946], [8.406, 9.273, 17.294], [2.17, 9.274, 21.155], [4.651, 2.368, 18.801], [4.62, 5.833, 18.858], [6.01, 0.443, 19.172], [9.891, 5.723, 18.856], [0.788, 0.492, 19.226], [3.636, 9.273, 22.553], [6.3, 0.53, 21.451], [7.415, 2.281, 21.153], [4.888, 5.779, 20.968], [6.3, 7.528, 21.451], [7.901, 7.165, 15.375], [4.931, 0.527, 22.925], [3.429, 4.135, 19.126], [7.746, 4.03, 22.969], [9.791, 9.283, 18.885], [6.011, 4.031, 19.272], [3.478, 0.717, 18.641], [7.413, 9.28, 21.156], [3.77, 3.129, 17.004], [3.636, 2.272, 22.553], [8.892, 2.278, 22.533], [10.185, 7.528, 22.9], [7.744, 0.531, 22.968], [10.141, 5.777, 20.946], [3.635, 5.773, 22.55], [4.887, 9.278, 20.97], [0.742, 7.465, 19.367], [1.862, 0.333, 17.334], [2.488, 7.522, 22.969], [8.786, 0.596, 18.995], [2.488, 4.023, 22.968], [4.931, 7.524, 22.926], [1.056, 0.523, 21.434], [6.053, 5.804, 17.415], [1.983, 7.532, 17.765], [1.056, 4.023, 21.431], [3.472, 7.556, 19.183], [2.487, 0.523, 22.974], [7.248, 3.989, 17.552], [8.892, 5.777, 22.533], [2.065, 4.211, 17.553], [0.776, 5.836, 17.357], [10.186, 4.025, 22.902], [8.729, 7.447, 19.0], [10.183, 0.528, 22.901], [4.931, 4.027, 22.927], [6.028, 7.597, 19.294], [4.888, 2.28, 20.97], [3.196, 9.156, 17.272], [5.772, 8.914, 17.082], [4.648, 9.311, 18.777], [0.769, 4.052, 19.256], [2.17, 2.272, 21.155], [7.262, 7.505, 17.557], [1.055, 7.524, 21.431], [8.892, 9.278, 22.533], [7.409, 0.667, 17.419], [7.415, 5.778, 21.154], [9.715, 4.995, 14.724], [8.725, 3.995, 19.026], [7.746, 7.528, 22.968], [6.3, 4.029, 21.452], [10.141, 9.278, 20.946], [3.292, 5.998, 17.166], [0.965, 2.309, 17.353], [6.103, 2.274, 17.348], [4.525, 2.748, 14.417], [6.644, 3.931, 10.075], [8.836, 9.324, 15.037], [4.13, 7.357, 11.971], [0.959, 5.578, 13.52], [10.364, 2.608, 15.058], [8.681, 2.331, 17.103], [7.29, 0.394, 15.438], [0.107, 1.871, 12.858], [5.18, 0.584, 14.74], [0.505, 2.553, 9.784], [4.216, 7.942, 15.459], [3.065, 1.06, 15.757], [4.456, 9.299, 13.665], [6.066, 3.924, 13.343]]}, "structure_after_r2SCAN": {"cell_angstrom": [10.5, 10.5, 28.0], "elements": "O Si Si Si O O O Si O O O O O O O Si O O Si Si O O Si O O Si O O Si O Si O Si O Si O O O Si O O O O O Si Si O O O Si O O O O Si O O Si O O O O O Si O Si O Si Si Si O O O O Hf O O O Hf Hf O Hf O Hf Hf O O Hf O O O O Hf O O O O Hf Hf O O O Hf O O Hf O O O O Hf O Hf Hf O O Hf Hf Hf O O O O O O O O O Hf O O Hf Hf Hf Hf O O O O Hf O O O O O Na Ca O Na Ca O O O Ca Ca Ca O O Ca", "tags": "000101011001010100111011011100010111100000010000100101010111101011000101121212111112222212121112122222221121222112121211212212111121221211222111111111111111111", "positions_angstrom": [[7.743, 0.365, 5.36], [9.655, 6.299, 7.979], [7.18, 1.645, 6.235], [8.739, 6.322, 10.931], [1.966, 5.513, 5.562], [2.664, 3.648, 9.548], [10.245, 7.582, 7.194], [2.032, 9.765, 10.13], [1.431, 0.701, 10.716], [6.762, 8.245, 5.166], [7.498, 1.3, 7.813], [2.172, 0.197, 13.114], [8.402, 5.485, 7.328], [5.988, 9.256, 11.631], [0.429, 5.288, 7.901], [1.329, 9.872, 14.24], [3.124, 0.401, 6.587], [3.268, 7.054, 7.325], [10.226, 8.569, 11.897], [3.646, 3.558, 10.966], [5.826, 5.888, 11.938], [9.973, 4.476, 5.609], [4.469, 6.202, 11.221], [8.32, 4.832, 11.207], [5.882, 6.712, 7.153], [8.513, 6.284, 14.97], [7.556, 7.449, 10.659], [7.478, 10.089, 9.824], [1.796, 0.036, 7.457], [5.55, 1.588, 6.036], [4.544, 6.226, 7.911], [0.202, 9.001, 13.37], [3.195, 3.532, 8.003], [9.492, 6.55, 9.505], [3.463, 3.381, 14.994], [2.084, 8.644, 14.985], [9.814, 7.014, 11.95], [1.057, 1.199, 8.351], [6.973, 10.341, 8.362], [4.412, 6.795, 5.026], [4.245, 4.676, 7.529], [9.366, 8.758, 5.174], [4.045, 2.17, 8.112], [3.319, 5.075, 11.498], [7.913, 9.271, 5.755], [8.308, 4.665, 5.931], [7.144, 5.593, 5.128], [2.264, 9.379, 8.502], [2.218, 4.445, 14.832], [2.872, 6.86, 5.747], [5.365, 10.351, 8.004], [4.69, 6.35, 9.53], [7.734, 9.245, 7.404], [3.508, 9.76, 10.828], [6.051, 6.814, 5.541], [5.185, 3.306, 10.782], [7.751, 3.126, 5.905], [7.425, 9.0, 11.014], [0.871, 8.767, 10.763], [0.482, 0.512, 15.004], [7.345, 5.12, 14.944], [1.903, 3.441, 6.991], [8.681, 6.408, 16.665], [0.908, 4.65, 6.468], [2.934, 2.446, 11.901], [4.412, 9.066, 12.002], [0.64, 10.018, 6.486], [0.274, 8.526, 5.994], [4.538, 0.976, 7.154], [1.699, 1.436, 12.183], [1.712, 7.989, 5.356], [8.79, 9.416, 11.843], [0.808, 9.888, 17.113], [2.249, 6.508, 20.639], [10.048, 3.026, 18.294], [10.222, 3.013, 20.433], [8.486, 9.985, 16.769], [2.25, 10.009, 20.642], [4.746, 3.106, 18.319], [4.721, 6.548, 18.357], [6.117, 1.138, 18.642], [10.011, 6.468, 18.344], [0.87, 1.307, 18.754], [3.715, 10.008, 22.04], [6.38, 1.265, 20.938], [7.495, 3.016, 20.64], [4.967, 6.514, 20.455], [6.38, 8.263, 20.938], [7.945, 7.828, 14.819], [5.01, 1.262, 22.412], [3.52, 4.854, 18.653], [7.826, 4.765, 22.456], [9.843, 10.016, 18.399], [6.1, 4.806, 18.748], [3.575, 1.463, 18.187], [7.492, 10.014, 20.643], [3.855, 3.789, 16.544], [3.715, 3.007, 22.04], [8.972, 3.013, 22.02], [10.264, 8.263, 22.387], [7.824, 1.266, 22.455], [10.221, 6.512, 20.432], [3.714, 6.508, 22.037], [4.967, 10.013, 20.456], [0.85, 8.13, 18.842], [1.965, 1.094, 16.924], [2.567, 8.257, 22.456], [8.87, 1.328, 18.478], [2.567, 4.758, 22.455], [5.011, 8.259, 22.413], [1.136, 1.258, 20.92], [6.079, 6.584, 16.829], [2.087, 8.278, 17.201], [1.135, 4.758, 20.918], [3.593, 8.289, 18.616], [2.567, 1.258, 22.46], [7.348, 4.694, 17.047], [8.972, 6.512, 22.02], [2.169, 4.914, 17.087], [0.877, 6.534, 16.812], [10.266, 4.76, 22.388], [8.826, 8.182, 18.519], [10.263, 1.263, 22.388], [5.011, 4.762, 22.414], [6.143, 8.31, 18.789], [4.968, 3.015, 20.457], [3.311, 9.967, 16.757], [5.845, 9.567, 16.551], [4.746, 10.031, 18.254], [0.859, 4.781, 18.752], [2.25, 3.007, 20.642], [7.376, 8.223, 17.082], [1.135, 8.259, 20.918], [8.971, 10.012, 22.02], [7.493, 1.404, 16.902], [7.494, 6.513, 20.641], [9.807, 5.619, 14.335], [8.817, 4.732, 18.512], [7.825, 8.262, 22.454], [6.38, 4.764, 20.938], [10.22, 10.013, 20.433], [3.401, 6.657, 16.676], [1.015, 3.064, 16.816], [6.198, 3.004, 16.887], [4.739, 3.272, 14.042], [6.58, 4.628, 9.765], [8.749, 10.02, 14.465], [3.845, 7.546, 11.892], [1.306, 6.541, 14.161], [10.58, 3.384, 14.556], [8.755, 3.056, 16.587], [7.237, 1.1, 14.939], [0.402, 2.307, 12.482], [5.005, 0.946, 14.53], [0.511, 2.6, 9.787], [4.596, 8.013, 15.164], [2.947, 1.839, 15.228], [4.46, 9.52, 13.53], [6.515, 4.139, 12.924]]}, "run_times": ["melt and quench of 2 cells with the learned potential PET-MAD, 64 runs (159 atoms): 2,047 to 5,089 s each on 4 vCPUs (AMD EPYC, Intel Xeon).", "r²SCAN relaxation, 128 runs (159 atoms): 94 to 1,174 s each on 16 vCPUs (AMD EPYC, Intel Xeon).", "HSE06 single point, 4 runs (159 atoms): 416 to 817 s each on 16 vCPUs (AMD EPYC, Intel Xeon)."]}